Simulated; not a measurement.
{"formula": "KVCl2F", "space_group": "P4/mmm", "property": "magnetic ordering temperature, exchange couplings and magnons", "method": {"name": "r²SCAN+U (U = 1 eV on V) fit to collinear orders' energies, with a classical Monte Carlo", "program": "The DFT code and UppASD 6.0.2", "known_error": "On oxides and fluorides with a U it was mostly too low, and came within a quarter of the measured ordering temperature for 7 of 9 in our first test but only 1 of 11 in a second, where it gave 0.1 to 2 times the measured one, and it was far too high for a ferromagnetic iodide."}, "notes": ["The couplings are from the energies of collinear orders, with the relaxed crystal held. 18 runs were made, in cells of up to 20 atoms. The k-meshes have 24 to 75 points.", "The magnons are from linear spin-wave theory without anisotropy.", "The Curie–Weiss temperature is much rougher than an ordering temperature, and can have the wrong sign where couplings compete.", "A coupling's neighbours are the number of such pairs that an atom of its first site has, on average.", "With the same couplings, quantum spins S would have mean-field and Curie–Weiss temperatures (S + 1)/S times as large as these classical ones.", "With a U the couplings and magnons may still be too strong. Classical spins order too low, which can hide that in the temperature.", "The remaining notes are on the crystal's structure and ground state.", "In our tests on five chlorides and bromides, the gap in r²SCAN with a U was up to 1.5 eV too narrow. We have tested no fluoride, whose gap may be several eV too narrow.", "r²SCAN+U can choose the wrong magnetic order, or give one to a crystal that really has none."], "values": {"neel_temperature_K": 110, "mean_field_temperature_K": 152, "curie_weiss_temperature_K": -155, "model_keeps_the_order": true, "magnon_bandwidth_meV": 26, "fastest_magnon_speed_km_per_s": 11, "mean_spins_with_what_they_induce_μB": {"V": 3.0}, "chief_couplings": [{"pair": "V–V", "distance_Å": 4.09, "neighbours": 2, "spins": "opposed", "J_meV": -7.48}, {"pair": "V–V", "distance_Å": 5.06, "neighbours": 4, "spins": "opposed", "J_meV": -6.2}, {"pair": "V–V", "distance_Å": 7.15, "neighbours": 4, "spins": "parallel", "J_meV": -0.1}, {"pair": "V–V", "distance_Å": 8.18, "neighbours": 2, "spins": "parallel", "J_meV": -0.02}]}, "structure": {"cell": {"a": 5.056, "c": 4.089}, "sites": [["K", "1a", 0, 0, 0], ["V", "1d", 0.5, 0.5, 0.5], ["Cl", "2e", 0, 0.5, 0.5], ["F", "1c", 0.5, 0.5, 0]], "relaxed_in": "r²SCAN+U (U = 1 eV on V)", "starting_structure": "a calculated one from the Alexandria database"}, "ground_state": {"method": "r²SCAN+U", "program": "dft", "energy_above_hull_meV_per_atom": 40, "magnetic_order": "antiferromagnetic"}, "notes_on_the_results": {"notes": ["They are fitted to E = −Σ J e·e over pairs of unit vectors, so a positive J favours parallel spins. There are 6 couplings, out to 8.2 Å, which take in those of longer bonds. Of the couplings, 2 are too small to tell from none, and taken as none. The fit misses the energies by 0.02 meV per spin, where those energies span 40 meV per spin.", "All of one atom's couplings add up to: V +39.3 meV. In such a sum each counts as positive where it favours this order. In the model, parallel spins lie 40 meV per spin above this order, with the structure held.", "In the model this order is stable against every small turn, so no spiral, canting or other order lies lower."]}, "run_times": {"this_property": ["r²SCAN+U single point, 18 runs (spin-polarised): from 13 s (10 atoms, 48 k-points) to 35 s (20 atoms, 32 k-points) on 4 vCPUs (Intel Xeon), summing to 6.9 min.", "UppASD, classical Heisenberg Monte Carlo temperature scan with the model's ground state and spin waves (2 spins and 12 couplings per cell, supercells of some thousands of spins): 17 s on 16 vCPUs (AMD EPYC).", "Together these used 32 vCPU-minutes."]}}